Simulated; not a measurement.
{"formula": "BaNdSn2S6", "space_group": "Pmc2_1", "property": "surface energy and band edges", "of": {"face": "(0 0 1)", "terminations": ["Ba, with S at 0.27 Å, Ba at 0.76 Å and S at 1.36 Å beneath it as cut", "S, with S at 1.48 Å beneath it as cut"]}, "method": {"name": "r²SCAN on a slab", "program": "our DFT code"}, "notes": ["The cut isn't flat, but goes round some atoms.", "The slab's two sides differ, so its energy and stress are their means, and any pair of numbers is in the order of the terminations.", "The slab is bare and stoichiometric. A learned potential (PET-OMat) chose its cut.", "The values leave out spin–orbit coupling.", "The remaining notes are on the crystal's structure and ground state.", "Nd is calculated as trivalent, with its 4f electrons held in the core, so their moment and levels are left out. Its PAW file is pslibrary's, regenerated with an added f projector that was set by agreement with VASP.", "The ground state's values with spin–orbit coupling are our DFT code's without it, plus the changes that VASP finds in r²SCAN, since our DFT code can't add it with our PAW files that hold 4f electrons in the core."], "caution": "Some of these results are doubtful; see the notes after them.", "structure": {"cell": {"a": 4.021, "b": 20.205, "c": 12.032}, "sites": [["Ba", "2a", 0, 0.0792, 0], ["Ba", "2a", 0, 0.3644, 0.4365], ["Nd", "2a", 0, 0.1216, 0.365], ["Nd", "2a", 0, 0.4197, 0.059], ["Sn", "2a", 0, 0.2517, 0.776], ["Sn", "2b", 0.5, 0.0901, 0.6748], ["Sn", "2b", 0.5, 0.2496, 0.1852], ["Sn", "2b", 0.5, 0.4238, 0.7349], ["S", "2a", 0, 0.0149, 0.7397], ["S", "2a", 0, 0.1653, 0.6028], ["S", "2a", 0, 0.2582, 0.0645], ["S", "2a", 0, 0.4924, 0.78], ["S", "2b", 0.5, 0.043, 0.4779], ["S", "2b", 0.5, 0.1228, 0.1875], ["S", "2b", 0.5, 0.1593, 0.8472], ["S", "2b", 0.5, 0.2317, 0.3867], ["S", "2b", 0.5, 0.3181, 0.6357], ["S", "2b", 0.5, 0.3639, 0.9157], ["S", "2b", 0.5, 0.3726, 0.2206], ["S", "2b", 0.5, 0.4761, 0.539]], "relaxed_in": "r²SCAN", "starting_structure": "a measured one from the Crystallography Open Database", "slab": {"atoms": 80, "thickness_A": 24.1, "surface_cell": {"a": 4.02, "b": 20.21, "gamma": 90.0}}}, "values": {"mean_surface_energy_J_per_m2": null, "ionisation_energy_eV": null, "electron_affinity_eV": null}, "ground_state": {"method": "r²SCAN", "program": "our DFT code", "energy_above_hull_meV_per_atom": 0, "magnetic_order_without_4f_moments": "none"}, "notes_on_the_results": {"notes": ["As cut, the slab seems to have an electric field inside, from a polar cut or from charge that passes between its sides, and it wasn't relaxed. Another termination of this face needn't have one. Such a field tilts a slab's levels, and makes its energy depend on its thickness. So its figures are unreliable, and none is given as a value.", "The cut breaks 9.8 Ba–S (3.15 to 3.70 Å), 2.5 Sn–S (2.49 to 2.55 Å) and 1.2 Nd–S (2.99 Å) bonds per nm², besides 1.2 Nd–S (3.66 Å) contacts, for the two new faces together.", "The remaining notes are on the crystal's structure and ground state.", "At its size, the gap in r²SCAN is typically 20 to 40% too narrow, by our tests, and can be under half the real one."], "on_the_method": {"known_error": "None applies, since it gives no value."}}, "run_times": {"this_property": ["The learned potential PET-OMat, first guess at the structure, which DFT may not use (40 atoms): 9 s on 4 vCPUs (AMD EPYC).", "The learned potential PET-OMat, screening and relaxations of candidate slabs, 6 runs: from 7 s (at most 128 atoms) to 10 min (at most 128 atoms, 12 faces) on 16 vCPUs (AMD EPYC), summing to 20 min.", "Our DFT code, r²SCAN relaxation in a fixed cell, 5 runs (cell with vacuum): from 27 s (40 atoms, 12 k-points, 6 steps) to 16 min (160 atoms, 9 k-points, 7 steps) on 16 vCPUs, summing to 32 min.", "Our DFT code, r²SCAN single point, 26 runs: from 36 s (40 atoms, 42 k-points) to 25 min (120 atoms, 28 k-points, cell with vacuum) on 16 vCPUs (Intel Xeon), summing to 2.7 h.", "Our DFT code, r²SCAN single point (40 atoms, 8 k-points, cell with vacuum): 77 s on 4 vCPUs (Intel Xeon).", "Our DFT code, r²SCAN single point, 4 runs (cell with vacuum): from 13 min (160 atoms, 28 k-points) to 32 min (240 atoms, 15 k-points) on 32 vCPUs (Intel Xeon), summing to 90 min.", "Our DFT code, r²SCAN single point with band energies, 2 runs: 32 s (40 atoms, 24 k-points, bands at 1 k-point) and 5.2 min (80 atoms, 21 k-points, bands at 21 k-points, cell with vacuum) on 16 vCPUs (Intel Xeon).", "Our DFT code, HSE06 single point, 2 runs: 3.7 min (40 atoms, 6 k-points) and 3.2 h (80 atoms, 5 k-points, cell with vacuum) on 32 vCPUs (Intel Xeon).", "Our DFT code, HSE06 single point (40 atoms, 8 k-points, cell with vacuum): 31 min on 16 vCPUs (Intel Xeon).", "Together these used 220 vCPU-hours.", "These runs were for 8 cuts of its faces together."]}}